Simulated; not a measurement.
{"formula": "Ba2Mg5Ag4", "space_group": "Fmmm", "property": "relaxed structure and formation energy", "method": {"name": "r²SCAN", "program": "dft", "known_error": "On alloys and other crystals with few anions or none in our tests, it missed measured formation enthalpies by 0.05 eV per atom and volumes by 1.5% on average. Its competing phases and elements may have used any of our builds. Put on one zero, their energies agreed within 0.13 meV per atom in nine of ten, but about one magnetic run in fifty ended in another state."}, "notes": ["A learned potential took the relaxation's first steps, and DFT finished it. No distortion of lower symmetry was looked for, except any that an order of spins or orbitals brings, so the crystal may be unstable against one.", "The hull is built from a list of measured and predicted phases of these elements, in the same method. Most of those were relaxed by a learned potential and then loosely by DFT, which in a few left the potential's cell as it was.", "In our tests the cohesive energies of 22 transition metals missed by 0.4 eV per atom on average, and a compound carries its elements' errors in proportion.", "The states at the Fermi level are averaged over about 0.1 eV.", "A label such as Mg1 counts that element's sites, in the structure's order.", "The formation energy is relative to bcc Ba, hcp Mg and fcc Ag.", "Our list of phases has no other structure of this formula, so none was compared."], "values": {"formation_energy_eV_per_atom": -0.161, "energy_above_hull_meV_per_atom": 50, "cohesive_energy_eV_per_atom": 2.35, "band_gap_eV": 0.0, "states_at_fermi_level_per_eV_per_atom": 0.43, "unenhanced_sommerfeld_coefficient_mJ_per_K2_per_mol_of_atoms": 1.01, "density_g_per_cm3": 4.69, "volume_Å3_per_atom": 26.62, "magnetic_order": "none", "dimensions_of_bonding": 3, "is_polar": false, "nearest_neighbours_Å": {"Mg–Ag": 2.71, "Ba–Ag": 3.57}, "neighbours": {"Ba": "8 Ag (4 at 3.57, 2 at 3.98 and 2 at 4.02 Å) and 10 Mg (4 at 3.66, 2 at 3.97 and 4 at 4.02 Å)", "Mg1": "4 Ag at 2.71 Å, 4 Mg at 3.24 Å and 4 Ba at 3.97 Å [distorted icosahedron]", "Mg2": "4 Ag at 2.94 Å, 4 Mg (2 at 3.17 and 2 at 3.24 Å) and 4 Ba at 4.02 Å", "Mg3": "4 Ag at 2.76 Å, 2 Mg at 3.17 Å and 4 Ba at 3.66 Å", "Ag": "5 Mg (1 at 2.71, 2 at 2.76 and 2 at 2.94 Å), 1 Ag at 3.25 Å and 4 Ba (2 at 3.57, 1 at 3.98 and 1 at 4.02 Å) [2 more Ag at 3.97 Å]"}, "lowest_mixture_of_other_formulas": [{"formula": "BaMg4Ag2", "space_group": "P4_2/mnm", "share_of_atoms": 0.795, "formation_energy_eV_per_atom": -0.191, "structure_is_from": "Alexandria"}, {"formula": "BaAg2", "space_group": "P6/mmm", "share_of_atoms": 0.204, "formation_energy_eV_per_atom": -0.291, "structure_is_from": "the Materials Project"}], "energy_above_that_mixture_meV_per_atom": 50}, "structure": {"cell": {"a": 6.334, "b": 11.288, "c": 16.383}, "sites": [["Ba", "8i", 0, 0, 0.3544], ["Mg", "4a", 0, 0, 0], ["Mg", "8e", 0.25, 0.25, 0], ["Mg", "8f", 0.25, 0.25, 0.25], ["Ag", "16m", 0, 0.1441, 0.1325]], "relaxed_in": "r²SCAN", "before_relaxation": {"source": "a calculated one from the Alexandria database", "space_group": "Fmmm", "cell": {"a": 6.352, "b": 10.771, "c": 17.284}, "sites": [["Ba", "8i", 0, 0, 0.3585], ["Mg", "4a", 0, 0, 0], ["Mg", "8e", 0.25, 0.25, 0], ["Mg", "8f", 0.25, 0.25, 0.25], ["Ag", "16m", 0, 0.15, 0.1312]]}}, "notes_on_the_results": {"notes": ["The BaAg₂ in the mixture lies 7 meV per atom below a measured form, which is in space group Imma (COD 2009180).", "No lower state came from starting with parallel spins."]}, "run_times": {"relaxation_and_ground_state": ["The learned potential PET-MAD, first guess at the structure, which DFT may not use (11 atoms): 11 s on 4 vCPUs (AMD EPYC).", "r²SCAN single point, 4 runs (11 atoms): from 8 s (108 k-points, light settings) to 28 s (108 k-points, spin-polarised, light settings) on 4 vCPUs (AMD EPYC), summing to 74 s.", "r²SCAN single point (11 atoms, 324 k-points): 9 s on 16 vCPUs (AMD EPYC).", "r²SCAN relaxation, 2 runs (11 atoms): 14 s (144 k-points, 6 steps) and 25 s (324 k-points, 5 steps) on 16 vCPUs (AMD EPYC).", "r²SCAN single point with band energies (11 atoms, 160 k-points, bands at 147 k-points): 18 s on 16 vCPUs (AMD EPYC).", "Together these used 23 vCPU-minutes."]}}